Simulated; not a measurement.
{"material": "monolayer MoSe₂ on Os(10-10)", "family": "contacts to monolayer semiconductors", "design": {"channel": "MoSe2", "contact": "Os", "face": "(10-10)"}, "system": "monolayer MoSe₂ on Os(10-10)", "channel": "MoSe₂", "contact": "Os", "contact_structure": "hcp", "contact_face": "(10-10)", "method": "One unstrained sheet on a slab of the contact, relaxed in r²SCAN+rVV10 by our DFT code, with 0.1 eV of Gaussian smearing, from a structure that the learned potential PET-MAD had chosen and relaxed. The free sheet's HSE06 band edges, with spin–orbit shifts from r²SCAN in VASP, are placed by the electrostatic potential at the sheet's innermost atoms. The values are the cells' weighted mean.", "check_against_measurements": {"summary": "Against published spectra of 18 monolayers on clean conductors (such as those of Bruix et al.), hole barriers were 0.20 eV off (root mean square, and 0.64 at worst), and the change from one channel to another 0.13 eV off, while three monolayer transistors' electron barriers (Xing et al. and Liu et al.) were 0.16 to 0.63 eV under the calculated ones. The change from one contact to another is much less sure: in those spectra it was 0.23 eV off, no better than predicting no change (0.20), and in devices, mostly of thicker flakes that were calculated as one sheet, it was 0.34 eV off against 0.42, a gain that rests on one laboratory's series, with only 5 of 14 large calculated changes measured at half their size or more. One more measured contact gave no result, as its relaxation didn't settle. A later comparison, with one spectrum each of MoSSe, WSSe, PtTe₂, phosphorene, arsenene and PbI₂ (such as that of Sakano et al.), was worse: their hole barriers were 0.38 eV off (0.73 for phosphorene), and a change of channel 0.41 eV, against 0.73 for predicting none. Beyond those, only the dichalcogenides of Mo and W, PtSe₂, InSe and GaSe were compared. The other properties, the metallic compounds and most of the other contacts weren't.", "properties": {"electron barrier": {"bar": "missed, with an error of 0.23 eV in a change of contact in spectra, against 0.20 for predicting no change, though it met the bar in devices and, over all the spectra, for a change of channel", "least_change_taken_as_resolved": "0.45 eV"}, "hole barrier": {"bar": "missed, with an error of 0.23 eV in a change of contact in spectra, against 0.20 for predicting no change, though it met the bar in devices and, over all the spectra, for a change of channel", "least_change_taken_as_resolved": "0.45 eV"}}, "failed": {"a barrier's change between two contacts, against spectra": "an error in a change of 0.23 eV, against a bar of 0.40 and 0.20 for predicting no change, though it beat that against devices"}}, "limits": "This is an ideal, clean and static contact to an undoped sheet, unlike a metal that is evaporated straight onto one. The free sheet's edges are moved rigidly, which leaves out the contact's screening of the gap and the mixing of their states. Barriers read from transistors can be far lower. Only pure Fe, Co and Ni have spin, and no charge density wave is looked for, though a contact's free top layer can relax into one. The sheet can shift one thin slab's work function by up to about 0.3 eV.", "caution": "Some of these results are doubtful; see the notes after them.", "definitions": "The electron barrier is the sheet's conduction edge less the Fermi level, and the hole barrier the Fermi level less its valence edge. The spacing is between the two facing planes of atoms. The work of separation parts the two without letting either relax.", "free_sheet": {"structure": "2H", "lattice_A": [3.304, 3.304], "ionisation_energy_eV": 5.622, "electron_affinity_eV": 3.817}, "values": {"electron_barrier_eV": 0.829, "hole_barrier_eV": 0.976, "work_function_of_slab_underside_eV": 5.169, "vacuum_level_change_on_adding_sheet_eV": -0.586, "rigid_work_of_separation_J_per_m2": 1.444, "spacing_between_outer_planes_A": 2.353}, "cells": [{"contact_thickness": "8 planes", "contact_strains": [0.0337, -0.0285], "area_A2": 94.52, "weight": 0.5, "values": {"electron_barrier_eV": 0.821, "hole_barrier_eV": 0.984, "work_function_of_slab_underside_eV": 5.18, "vacuum_level_change_on_adding_sheet_eV": -0.604, "rigid_work_of_separation_J_per_m2": 1.456, "spacing_between_outer_planes_A": 2.362}, "largest_force_eV_per_A": 0.033, "structure_from_learned_potential": {"cell_A": [[-1.652, 8.583, 0.0], [-9.911, -5.722, 0.0], [0.0, 0.0, 27.551]], "symbols": ["Mo", "Se", "Se", "Mo", "Se", "Se", "Mo", "Se", "Se", "Mo", "Se", "Se", "Mo", "Se", "Se", "Mo", "Se", "Se", "Mo", "Se", "Se", "Mo", "Se", "Se", "Mo", "Se", "Se", "Mo", "Se", "Se", "Os", "Os", "Os", "Os", "Os", "Os", "Os", "Os", "Os", "Os", "Os", "Os", "Os", "Os", "Os", "Os", "Os", "Os", "Os", "Os", "Os", "Os", "Os", "Os", "Os", "Os", "Os", "Os", "Os", "Os", "Os", "Os", "Os", "Os", "Os", "Os", "Os", "Os", "Os", "Os", "Os", "Os", "Os", "Os", "Os", "Os", "Os", "Os", "Os", "Os", "Os", "Os", "Os", "Os", "Os", "Os", "Os", "Os", "Os", "Os", "Os", "Os", "Os", "Os"], "positions_A": [[-15.782, -1.368, 18.804], [-15.799, 0.513, 20.498], [-15.768, 0.537, 17.199], [-17.436, 1.49, 18.822], [-17.425, 3.416, 20.453], [-17.396, 3.359, 17.128], [-12.455, -1.347, 18.876], [-12.472, 0.552, 20.55], [-12.478, 0.537, 17.243], [-14.132, 1.482, 18.869], [-14.141, 3.428, 20.474], [-14.145, 3.338, 17.141], [-15.773, 4.355, 18.779], [-15.8, 6.25, 20.468], [-15.707, 6.311, 17.141], [-10.836, 1.494, 18.857], [-10.834, 3.447, 20.437], [-10.905, 3.357, 17.128], [-12.51, 4.378, 18.792], [-12.466, 6.253, 20.511], [-12.465, 6.347, 17.162], [-7.509, 1.492, 18.777], [-7.554, 3.408, 20.41], [-7.52, 3.378, 17.045], [-9.196, 4.382, 18.751], [-9.168, 6.241, 20.472], [-9.209, 6.345, 17.136], [-10.825, 7.24, 18.856], [-10.796, 9.156, 20.497], [-10.84, 9.133, 17.197], [-0.831, 4.238, 14.72], [0.031, 0.011, 14.684], [-3.547, 3.924, 14.694], [-2.684, -0.29, 14.712], [-6.221, 3.582, 14.65], [-5.385, -0.657, 14.706], [-8.861, 3.211, 14.642], [-8.027, -1.128, 14.716], [-8.976, -3.4, 13.941], [-9.816, 0.869, 13.965], [-1.754, 1.971, 13.939], [-2.582, 6.259, 13.973], [-4.446, 1.619, 13.937], [-5.256, 5.926, 13.964], [-7.143, 1.234, 13.943], [-6.278, -3.022, 13.947], [-9.395, -1.252, 12.417], [-10.221, 3.04, 12.417], [-2.168, 4.113, 12.417], [-1.342, -0.179, 12.417], [-4.852, 3.755, 12.417], [-4.026, -0.536, 12.417], [-7.536, 3.398, 12.417], [-6.711, -0.894, 12.417], [-7.64, -3.219, 11.633], [-8.466, 1.073, 11.633], [-10.324, -3.576, 11.633], [-11.15, 0.715, 11.633], [-3.097, 1.788, 11.633], [-3.923, 6.08, 11.633], [-5.781, 1.43, 11.633], [-6.607, 5.722, 11.633], [-8.053, -1.073, 10.008], [-8.879, 3.219, 10.008], [-0.826, 4.292, 10.008], [0.0, 0.0, 10.008], [-3.51, 3.934, 10.008], [-2.684, -0.358, 10.008], [-6.194, 3.576, 10.008], [-5.368, -0.715, 10.008], [-6.298, -3.04, 9.222], [-7.124, 1.252, 9.222], [-8.982, -3.398, 9.222], [-9.808, 0.894, 9.222], [-1.755, 1.967, 9.222], [-2.581, 6.259, 9.222], [-4.439, 1.609, 9.222], [-5.265, 5.901, 9.222], [-6.711, -0.894, 7.667], [-7.536, 3.398, 7.667], [-9.395, -1.252, 7.667], [-10.221, 3.04, 7.667], [-2.168, 4.113, 7.667], [-1.342, -0.179, 7.667], [-4.852, 3.755, 7.667], [-4.026, -0.536, 7.667], [-6.607, 5.722, 7.0], [-5.781, 1.43, 7.0], [-7.64, -3.219, 7.0], [-8.466, 1.073, 7.0], [-10.324, -3.576, 7.0], [-11.15, 0.715, 7.0], [-3.097, 1.788, 7.0], [-3.923, 6.08, 7.0]]}, "structure_after_dft": {"cell_A": [[-1.652, 8.583, 0.0], [-9.911, -5.722, 0.0], [0.0, 0.0, 27.551]], "symbols": ["Mo", "Se", "Se", "Mo", "Se", "Se", "Mo", "Se", "Se", "Mo", "Se", "Se", "Mo", "Se", "Se", "Mo", "Se", "Se", "Mo", "Se", "Se", "Mo", "Se", "Se", "Mo", "Se", "Se", "Mo", "Se", "Se", "Os", "Os", "Os", "Os", "Os", "Os", "Os", "Os", "Os", "Os", "Os", "Os", "Os", "Os", "Os", "Os", "Os", "Os", "Os", "Os", "Os", "Os", "Os", "Os", "Os", "Os", "Os", "Os", "Os", "Os", "Os", "Os", "Os", "Os", "Os", "Os", "Os", "Os", "Os", "Os", "Os", "Os", "Os", "Os", "Os", "Os", "Os", "Os", "Os", "Os", "Os", "Os", "Os", "Os", "Os", "Os", "Os", "Os", "Os", "Os", "Os", "Os", "Os", "Os"], "positions_A": [[-15.794, -1.374, 18.708], [-15.807, 0.466, 20.434], [-15.767, 0.516, 17.069], [-17.433, 1.431, 18.763], [-17.449, 3.376, 20.362], [-17.391, 3.295, 17.055], [-12.474, -1.353, 18.826], [-12.483, 0.539, 20.487], [-12.486, 0.503, 17.139], [-14.149, 1.429, 18.798], [-14.158, 3.384, 20.397], [-14.146, 3.294, 17.098], [-15.784, 4.32, 18.711], [-15.833, 6.225, 20.387], [-15.704, 6.291, 17.076], [-10.844, 1.454, 18.782], [-10.836, 3.411, 20.362], [-10.936, 3.32, 17.057], [-12.516, 4.347, 18.734], [-12.485, 6.23, 20.447], [-12.488, 6.35, 17.122], [-7.542, 1.439, 18.681], [-7.571, 3.377, 20.293], [-7.554, 3.331, 16.939], [-9.229, 4.358, 18.655], [-9.186, 6.2, 20.397], [-9.241, 6.35, 17.069], [-10.843, 7.237, 18.811], [-10.805, 9.145, 20.433], [-10.86, 9.076, 17.061], [-0.835, 4.222, 14.734], [0.033, 0.039, 14.691], [-3.552, 3.894, 14.7], [-2.672, -0.276, 14.72], [-6.232, 3.576, 14.647], [-5.378, -0.639, 14.753], [-8.849, 3.216, 14.649], [-8.022, -1.144, 14.76], [-8.971, -3.393, 13.967], [-9.817, 0.873, 14.036], [-1.757, 1.973, 13.959], [-2.581, 6.259, 14.077], [-4.452, 1.607, 13.962], [-5.256, 5.929, 14.045], [-7.146, 1.216, 13.978], [-6.276, -3.009, 13.984], [-9.395, -1.252, 12.447], [-10.221, 3.04, 12.447], [-2.168, 4.113, 12.447], [-1.342, -0.179, 12.447], [-4.852, 3.755, 12.447], [-4.026, -0.536, 12.447], [-7.536, 3.398, 12.447], [-6.711, -0.894, 12.447], [-7.64, -3.219, 11.678], [-8.466, 1.073, 11.678], [-10.324, -3.576, 11.678], [-11.15, 0.715, 11.678], [-3.097, 1.788, 11.678], [-3.923, 6.08, 11.678], [-5.781, 1.43, 11.678], [-6.607, 5.722, 11.678], [-8.053, -1.073, 10.043], [-8.879, 3.219, 10.043], [-0.826, 4.292, 10.043], [0.0, 0.0, 10.043], [-3.51, 3.934, 10.043], [-2.684, -0.358, 10.043], [-6.194, 3.576, 10.043], [-5.368, -0.715, 10.043], [-6.298, -3.04, 9.263], [-7.124, 1.252, 9.263], [-8.982, -3.398, 9.263], [-9.808, 0.894, 9.263], [-1.755, 1.967, 9.263], [-2.581, 6.259, 9.263], [-4.439, 1.609, 9.263], [-5.265, 5.901, 9.263], [-6.711, -0.894, 7.698], [-7.536, 3.398, 7.698], [-9.395, -1.252, 7.698], [-10.221, 3.04, 7.698], [-2.168, 4.113, 7.698], [-1.342, -0.179, 7.698], [-4.852, 3.755, 7.698], [-4.026, -0.536, 7.698], [-6.607, 5.722, 7.04], [-5.781, 1.43, 7.04], [-7.64, -3.219, 7.04], [-8.466, 1.073, 7.04], [-10.324, -3.576, 7.04], [-11.15, 0.715, 7.04], [-3.097, 1.788, 7.04], [-3.923, 6.08, 7.04]]}}, {"contact_thickness": "10 planes", "contact_strains": [0.0337, -0.0285], "area_A2": 94.52, "weight": 0.5, "values": {"electron_barrier_eV": 0.836, "hole_barrier_eV": 0.969, "work_function_of_slab_underside_eV": 5.158, "vacuum_level_change_on_adding_sheet_eV": -0.569, "rigid_work_of_separation_J_per_m2": 1.433, "spacing_between_outer_planes_A": 2.343}, "largest_force_eV_per_A": 0.012, "structure_from_learned_potential": {"cell_A": [[-1.652, 8.583, 0.0], [-9.911, -5.722, 0.0], [0.0, 0.0, 29.928]], "symbols": ["Mo", "Se", "Se", "Mo", "Se", "Se", "Mo", "Se", "Se", "Mo", "Se", "Se", "Mo", "Se", "Se", "Mo", "Se", "Se", "Mo", "Se", "Se", "Mo", "Se", "Se", "Mo", "Se", "Se", "Mo", "Se", "Se", "Os", "Os", "Os", "Os", "Os", "Os", "Os", "Os", "Os", "Os", "Os", "Os", "Os", "Os", "Os", "Os", "Os", "Os", "Os", "Os", "Os", "Os", "Os", "Os", "Os", "Os", "Os", "Os", "Os", "Os", "Os", "Os", "Os", "Os", "Os", "Os", "Os", "Os", "Os", "Os", "Os", "Os", "Os", "Os", "Os", "Os", "Os", "Os", "Os", "Os", "Os", "Os", "Os", "Os", "Os", "Os", "Os", "Os", "Os", "Os", "Os", "Os", "Os", "Os", "Os", "Os", "Os", "Os", "Os", "Os", "Os", "Os", "Os", "Os", "Os", "Os", "Os", "Os", "Os", "Os"], "positions_A": [[-15.782, -1.367, 21.181], [-15.799, 0.513, 22.874], [-15.767, 0.538, 19.575], [-17.435, 1.49, 21.199], [-17.425, 3.417, 22.829], [-17.395, 3.36, 19.504], [-12.454, -1.346, 21.253], [-12.472, 0.552, 22.928], [-12.478, 0.538, 19.62], [-14.132, 1.483, 21.246], [-14.141, 3.429, 22.852], [-14.144, 3.339, 19.518], [-15.773, 4.356, 21.156], [-15.8, 6.251, 22.845], [-15.707, 6.311, 19.518], [-10.836, 1.493, 21.233], [-10.833, 3.447, 22.813], [-10.904, 3.357, 19.504], [-12.51, 4.378, 21.169], [-12.465, 6.254, 22.887], [-12.465, 6.346, 19.538], [-7.508, 1.492, 21.152], [-7.554, 3.408, 22.786], [-7.518, 3.378, 19.422], [-9.195, 4.382, 21.126], [-9.168, 6.24, 22.847], [-9.208, 6.345, 19.512], [-10.824, 7.24, 21.231], [-10.795, 9.156, 22.873], [-10.84, 9.133, 19.572], [-0.832, 4.239, 17.098], [0.031, 0.011, 17.062], [-3.548, 3.924, 17.071], [-2.684, -0.29, 17.089], [-6.221, 3.582, 17.027], [-5.385, -0.656, 17.084], [-8.861, 3.211, 17.019], [-8.027, -1.128, 17.094], [-8.976, -3.4, 16.317], [-9.816, 0.869, 16.341], [-1.754, 1.971, 16.314], [-2.582, 6.259, 16.349], [-4.447, 1.619, 16.312], [-5.256, 5.926, 16.34], [-7.144, 1.234, 16.318], [-6.277, -3.022, 16.323], [-9.395, -1.252, 14.796], [-10.221, 3.04, 14.796], [-2.168, 4.113, 14.796], [-1.342, -0.179, 14.796], [-4.852, 3.755, 14.796], [-4.026, -0.536, 14.796], [-7.536, 3.398, 14.796], [-6.711, -0.894, 14.796], [-7.64, -3.219, 14.002], [-8.466, 1.073, 14.002], [-10.324, -3.576, 14.002], [-11.15, 0.715, 14.002], [-3.097, 1.788, 14.002], [-3.923, 6.08, 14.002], [-5.781, 1.43, 14.002], [-6.607, 5.722, 14.002], [-8.053, -1.073, 12.4], [-8.879, 3.219, 12.4], [-0.826, 4.292, 12.4], [0.0, 0.0, 12.4], [-3.51, 3.934, 12.4], [-2.684, -0.358, 12.4], [-6.194, 3.576, 12.4], [-5.368, -0.715, 12.4], [-6.298, -3.04, 11.615], [-7.124, 1.252, 11.615], [-8.982, -3.398, 11.615], [-9.808, 0.894, 11.615], [-1.755, 1.967, 11.615], [-2.581, 6.259, 11.615], [-4.439, 1.609, 11.615], [-5.265, 5.901, 11.615], [-6.711, -0.894, 10.017], [-7.536, 3.398, 10.017], [-9.395, -1.252, 10.017], [-10.221, 3.04, 10.017], [-2.168, 4.113, 10.017], [-1.342, -0.179, 10.017], [-4.852, 3.755, 10.017], [-4.026, -0.536, 10.017], [-6.607, 5.722, 9.223], [-5.781, 1.43, 9.223], [-7.64, -3.219, 9.223], [-8.466, 1.073, 9.223], [-10.324, -3.576, 9.223], [-11.15, 0.715, 9.223], [-3.097, 1.788, 9.223], [-3.923, 6.08, 9.223], [-5.368, -0.715, 7.667], [-6.194, 3.576, 7.667], [-8.053, -1.073, 7.667], [-8.879, 3.219, 7.667], [-0.826, 4.292, 7.667], [0.0, 0.0, 7.667], [-3.51, 3.934, 7.667], [-2.684, -0.358, 7.667], [-5.265, 5.901, 7.0], [-4.439, 1.609, 7.0], [-6.298, -3.04, 7.0], [-7.124, 1.252, 7.0], [-8.982, -3.398, 7.0], [-9.808, 0.894, 7.0], [-1.755, 1.967, 7.0], [-2.581, 6.259, 7.0]]}, "structure_after_dft": {"cell_A": [[-1.652, 8.583, 0.0], [-9.911, -5.722, 0.0], [0.0, 0.0, 29.928]], "symbols": ["Mo", "Se", "Se", "Mo", "Se", "Se", "Mo", "Se", "Se", "Mo", "Se", "Se", "Mo", "Se", "Se", "Mo", "Se", "Se", "Mo", "Se", "Se", "Mo", "Se", "Se", "Mo", "Se", "Se", "Mo", "Se", "Se", "Os", "Os", "Os", "Os", "Os", "Os", "Os", "Os", "Os", "Os", "Os", "Os", "Os", "Os", "Os", "Os", "Os", "Os", "Os", "Os", "Os", "Os", "Os", "Os", "Os", "Os", "Os", "Os", "Os", "Os", "Os", "Os", "Os", "Os", "Os", "Os", "Os", "Os", "Os", "Os", "Os", "Os", "Os", "Os", "Os", "Os", "Os", "Os", "Os", "Os", "Os", "Os", "Os", "Os", "Os", "Os", "Os", "Os", "Os", "Os", "Os", "Os", "Os", "Os", "Os", "Os", "Os", "Os", "Os", "Os", "Os", "Os", "Os", "Os", "Os", "Os", "Os", "Os", "Os", "Os"], "positions_A": [[-15.791, -1.374, 21.06], [-15.804, 0.467, 22.785], [-15.76, 0.519, 19.418], [-17.426, 1.435, 21.112], [-17.445, 3.376, 22.717], [-17.382, 3.306, 19.409], [-12.469, -1.353, 21.184], [-12.477, 0.541, 22.841], [-12.48, 0.5, 19.491], [-14.144, 1.429, 21.151], [-14.152, 3.381, 22.756], [-14.141, 3.299, 19.456], [-15.777, 4.323, 21.072], [-15.83, 6.228, 22.745], [-15.697, 6.292, 19.434], [-10.837, 1.45, 21.133], [-10.829, 3.406, 22.717], [-10.934, 3.32, 19.413], [-12.512, 4.346, 21.095], [-12.478, 6.231, 22.806], [-12.486, 6.347, 19.48], [-7.537, 1.437, 21.036], [-7.566, 3.375, 22.646], [-7.549, 3.329, 19.289], [-9.225, 4.354, 21.009], [-9.178, 6.2, 22.749], [-9.233, 6.342, 19.426], [-10.837, 7.234, 21.162], [-10.799, 9.141, 22.785], [-10.849, 9.07, 19.406], [-0.838, 4.228, 17.104], [0.034, 0.036, 17.057], [-3.557, 3.902, 17.07], [-2.669, -0.28, 17.087], [-6.229, 3.569, 17.018], [-5.37, -0.659, 17.134], [-8.85, 3.221, 17.021], [-8.028, -1.129, 17.138], [-8.976, -3.389, 16.328], [-9.813, 0.874, 16.396], [-1.757, 1.975, 16.321], [-2.581, 6.257, 16.433], [-4.447, 1.606, 16.325], [-5.26, 5.928, 16.407], [-7.137, 1.212, 16.343], [-6.283, -3.006, 16.347], [-9.395, -1.252, 14.81], [-10.221, 3.04, 14.81], [-2.168, 4.113, 14.81], [-1.342, -0.179, 14.81], [-4.852, 3.755, 14.81], [-4.026, -0.536, 14.81], [-7.536, 3.398, 14.81], [-6.711, -0.894, 14.81], [-7.64, -3.219, 14.038], [-8.466, 1.073, 14.038], [-10.324, -3.576, 14.038], [-11.15, 0.715, 14.038], [-3.097, 1.788, 14.038], [-3.923, 6.08, 14.038], [-5.781, 1.43, 14.038], [-6.607, 5.722, 14.038], [-8.053, -1.073, 12.438], [-8.879, 3.219, 12.438], [-0.826, 4.292, 12.438], [0.0, 0.0, 12.438], [-3.51, 3.934, 12.438], [-2.684, -0.358, 12.438], [-6.194, 3.576, 12.438], [-5.368, -0.715, 12.438], [-6.298, -3.04, 11.652], [-7.124, 1.252, 11.652], [-8.982, -3.398, 11.652], [-9.808, 0.894, 11.652], [-1.755, 1.967, 11.652], [-2.581, 6.259, 11.652], [-4.439, 1.609, 11.652], [-5.265, 5.901, 11.652], [-6.711, -0.894, 10.067], [-7.536, 3.398, 10.067], [-9.395, -1.252, 10.067], [-10.221, 3.04, 10.067], [-2.168, 4.113, 10.067], [-1.342, -0.179, 10.067], [-4.852, 3.755, 10.067], [-4.026, -0.536, 10.067], [-6.607, 5.722, 9.281], [-5.781, 1.43, 9.281], [-7.64, -3.219, 9.281], [-8.466, 1.073, 9.281], [-10.324, -3.576, 9.281], [-11.15, 0.715, 9.281], [-3.097, 1.788, 9.281], [-3.923, 6.08, 9.281], [-5.368, -0.715, 7.71], [-6.194, 3.576, 7.71], [-8.053, -1.073, 7.71], [-8.879, 3.219, 7.71], [-0.826, 4.292, 7.71], [0.0, 0.0, 7.71], [-3.51, 3.934, 7.71], [-2.684, -0.358, 7.71], [-5.265, 5.901, 7.049], [-4.439, 1.609, 7.049], [-6.298, -3.04, 7.049], [-7.124, 1.252, 7.049], [-8.982, -3.398, 7.049], [-9.808, 0.894, 7.049], [-1.755, 1.967, 7.049], [-2.581, 6.259, 7.049]]}}], "notes_on_the_results": {"notes": ["the sheet is chemically bound, by over 1 J/m², so mixed states may lie in its gap, and the barriers only say where the free sheet's edges would lie"]}, "run_times": ["starting structure from the learned potential PET-MAD, 2 runs (94 to 110 atoms): 84 s each on 16 vCPUs (AMD EPYC).", "r²SCAN+rVV10 relaxation in our DFT code (94 atoms): 1,340 s on 16 vCPUs (Intel Xeon).", "r²SCAN+rVV10 single point in our DFT code, 2 runs (94 to 110 atoms): 188 to 249 s each on 60 vCPUs (AMD EPYC).", "r²SCAN+rVV10 single points on the whole and its two parts in our DFT code (94 atoms): 768 s on 16 vCPUs (Intel Xeon).", "r²SCAN+rVV10 relaxation in our DFT code (110 atoms): 1,212 s on 60 vCPUs (AMD EPYC).", "r²SCAN+rVV10 single points on the whole and its two parts in our DFT code (110 atoms): 179 s on 60 vCPUs (AMD EPYC)."]}